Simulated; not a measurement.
{"formula": "Ba(NO2)2·H2O", "space_group": "P6_5", "property": "effective masses", "method": {"name": "r²SCAN without spin–orbit coupling or phonons, as the bare bands' conductivity masses, averaged over each edge's carriers at 300 K", "program": "The DFT code and BoltzTraP2 26.3.1"}, "notes": ["A carrier's mass is the harmonic mean over directions.", "The distance to the next band is the least at one k-point, among the states within 0.1 eV of the edge.", "A density-of-states mass gives the effective density of states at 300 K, and can lie under the conductivity mass where a band isn't parabolic.", "Values are capped at 50 mₑ. A heavier mass is only rough, and the interpolation's noise can make it far too light.", "Coordinates of k are in the reciprocal axes of the conventional cell.", "The remaining notes are on the crystal's structure and ground state.", "The gap in r²SCAN is typically 20 to 30% too narrow, by our tests."], "caution": "Some of these results are doubtful; see the notes after them.", "values": {"electron_mass_mₑ": 5.1, "electron_masses_by_direction_mₑ": {"in the ab plane": 4.2, "along c": 8.7}, "electron_density_of_states_mass_mₑ": 4.2, "effective_density_of_conduction_states_at_300_K_per_cm3": 2.2e+20, "conduction_bottom_at": "Γ", "distance_to_the_next_conduction_band_eV": 0.0, "hole_mass_mₑ": 33, "hole_masses_by_direction_mₑ": {"in the ab plane": "over 50", "along c": 14}, "hole_density_of_states_mass_mₑ": 26, "effective_density_of_valence_states_at_300_K_per_cm3": 3.3e+21, "valence_top_at": "near k = (0.11, 0.14, 0.2)", "distance_to_the_next_valence_band_eV": 0.0}, "structure": {"cell": {"a": 7.069, "c": 17.697}, "sites": [["Ba", "6a", 0.147, 0.5682, 0], ["N", "6a", 0.0319, 0.2431, 0.3538], ["N", "6a", 0.1141, 0.5644, 0.1744], ["H", "6a", 0.0275, 0.1705, 0.1194], ["H", "6a", 0.0438, 0.1418, 0.8955], ["O", "6a", 0.0087, 0.6122, 0.2196], ["O", "6a", 0.075, 0.8467, 0.4182], ["O", "6a", 0.1028, 0.4357, 0.3749], ["O", "6a", 0.103, 0.2396, 0.5542], ["O", "6a", 0.2935, 0.5929, 0.1993]], "relaxed_in": "r²SCAN", "starting_structure": "a measured one from the Crystallography Open Database"}, "ground_state": {"method": "r²SCAN", "program": "dft", "energy_above_hull_meV_per_atom": 103, "magnetic_order": "none"}, "notes_on_the_results": {"notes": ["The valence band comes within 0.02 eV of its top at Γ too.", "Holes, whose edge lies at a point near k = (0.11, 0.14, 0.2): 100 mₑ in the ab plane and 14.1 along c, with a harmonic mean of 33.3. Their band comes within 0.02 eV of that edge at Γ, where the gap counts as direct. Their density-of-states mass, with all bands and valleys, is 25.6 mₑ. At the edge's own wavevector, the next band lies 0.02 eV lower. Among the states within 0.1 eV of the edge, that vertical distance falls to zero.", "A check of the slopes at some points suggests that the interpolation makes the holes about 10% too heavy."], "on_the_method": {"known_error": "We have no test on bands as narrow as its electrons' and holes', whose masses depend strongly on the functional, and whose real carriers often hop as small polarons."}}, "run_times": {"this_property": ["r²SCAN single point with band energies, 6 runs (60 atoms, 32 k-points): from 12 s (bands at 1 k-point) to 2.8 min (bands at 320 k-points) on 16 vCPUs (AMD EPYC), summing to 7.2 min.", "BoltzTraP2, band interpolation and Boltzmann transport (60 atoms, 20 bands, 70 irreducible k-points): 5 s on 4 vCPUs (AMD EPYC).", "Together these used 1.9 vCPU-hours."]}}